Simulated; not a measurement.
{"formula": "Pd3Zn2", "space_group": "P4/mmm", "property": "relaxed structure and formation energy", "method": {"name": "r²SCAN", "program": "dft", "known_error": "On alloys and other crystals with few anions or none in our tests, it missed measured formation enthalpies by 0.05 eV per atom and volumes by 1.5% on average. Its competing phases and elements may have used any of our builds. Put on one zero, their energies agreed within 0.13 meV per atom in nine of ten, but about one magnetic run in fifty ended in another state."}, "notes": ["A learned potential took the relaxation's first steps, and DFT finished it. No distortion of lower symmetry was looked for, except any that an order of spins or orbitals brings, so the crystal may be unstable against one.", "The hull is built from a list of measured and predicted phases of these elements, in the same method. Most of those were relaxed by a learned potential and then loosely by DFT, which in a few left the potential's cell as it was.", "In our tests the cohesive energies of 22 transition metals missed by 0.4 eV per atom on average, and a compound carries its elements' errors in proportion.", "The states at the Fermi level are averaged over about 0.1 eV.", "A label such as Pd1 counts that element's sites, in the structure's order.", "The formation energy is relative to fcc Pd (ferromagnetic in r²SCAN, unlike the real metal; the moments lower that metal by about 10 meV per Pd atom) and hcp Zn.", "Our list of phases has no other structure of this formula, so none was compared."], "structure": {"cell": {"a": 2.888, "c": 16.95}, "sites": [["Pd", "1a", 0, 0, 0], ["Pd", "1d", 0.5, 0.5, 0.5], ["Pd", "2g", 0, 0, 0.1967], ["Pd", "2g", 0, 0, 0.388], ["Zn", "2h", 0.5, 0.5, 0.0989], ["Zn", "2h", 0.5, 0.5, 0.2963]], "relaxed_in": "r²SCAN", "before_relaxation": {"source": "a calculated one from the Alexandria database", "space_group": "P4/mmm", "cell": {"a": 3.079, "c": 15.449}, "sites": [["Pd", "1a", 0, 0, 0], ["Pd", "1d", 0.5, 0.5, 0.5], ["Pd", "2g", 0, 0, 0.1946], ["Pd", "2g", 0, 0, 0.3869], ["Zn", "2h", 0.5, 0.5, 0.0976], ["Zn", "2h", 0.5, 0.5, 0.2969]]}}, "values": {"formation_energy_eV_per_atom": -0.502, "energy_above_hull_meV_per_atom": 27, "cohesive_energy_eV_per_atom": 3.55, "band_gap_eV": 0.0, "states_at_fermi_level_per_eV_per_atom": 0.28, "unenhanced_sommerfeld_coefficient_mJ_per_K2_per_mol_of_atoms": 0.67, "density_g_per_cm3": 10.57, "volume_Å3_per_atom": 14.13, "magnetic_order": "none", "dimensions_of_bonding": 3, "is_polar": false, "nearest_neighbours_Å": {"Pd–Zn": 2.57, "Pd–Pd": 2.79}, "neighbours": {"Pd1": "8 Zn at 2.64 Å and 4 Pd at 2.89 Å [cuboctahedron]", "Pd2": "12 Pd (8 at 2.79 and 4 at 2.89 Å) [cuboctahedron]", "Pd3": "8 Zn (4 at 2.63 and 4 at 2.65 Å) and 4 Pd at 2.89 Å", "Pd4": "4 Zn at 2.57 Å and 8 Pd (4 at 2.79 and 4 at 2.89 Å)", "Zn1": "8 Pd (4 at 2.63 and 4 at 2.64 Å) and 4 Zn at 2.89 Å [cuboctahedron]", "Zn2": "8 Pd (4 at 2.57 and 4 at 2.65 Å) and 4 Zn at 2.89 Å [distorted cuboctahedron]"}, "lowest_mixture_of_other_formulas": [{"formula": "Pd5Zn3", "space_group": "Pbam", "share_of_atoms": 0.8, "formation_energy_eV_per_atom": -0.512, "structure_is_by_analogy": true}, {"formula": "PdZn", "space_group": "P4/mmm", "share_of_atoms": 0.2, "formation_energy_eV_per_atom": -0.596, "structure_is_from": "the Materials Project"}], "energy_above_that_mixture_meV_per_atom": 27}, "notes_on_the_results": {"notes": ["No lower state came from starting with parallel or opposed spins."]}, "run_times": {"relaxation_and_ground_state": ["The learned potential PET-MAD, first guess at the structure, which DFT may not use (10 atoms): 15 s on 4 vCPUs (AMD EPYC).", "r²SCAN single point, 6 runs (10 atoms): from 10 s (288 k-points, light settings) to 21 s (288 k-points, spin-polarised, light settings) on 4 vCPUs (AMD EPYC), summing to 95 s.", "r²SCAN single point, 4 runs (20 atoms, 144 k-points, spin-polarised, light settings): 11 to 18 s each on 16 vCPUs (AMD EPYC), summing to 56 s.", "r²SCAN relaxation (10 atoms, 288 k-points, 8 steps): 33 s on 4 vCPUs (AMD EPYC).", "r²SCAN relaxation (10 atoms, 324 k-points, 5 steps): 9 s on 16 vCPUs (AMD EPYC).", "r²SCAN single point with band energies (10 atoms, 392 k-points, bands at 175 k-points): 12 s on 16 vCPUs (AMD EPYC).", "Together these used 30 vCPU-minutes."]}}